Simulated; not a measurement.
{"property": "formation energy and charge levels of a defect in a 2D semiconductor or insulator", "host": "monolayer PdSe₂ (pentagonal)", "formula": "PdSe2", "defect": "the atoms of SH on a site of Se", "symbol": "SH_Se", "series": ["Groups on a site of Se, in monolayer PdSe₂, with what is put in changing", "Monolayers with SH on the site of an anion, with the host changing"], "method": "Plane-wave PAW DFT in our DFT code, on a free-standing monolayer that repeats only in its plane, with no symmetry and no vibrations. r²SCAN+rVV10 made 90 rough relaxations in a cell of 48 sites at one k-point, from different sites, remade bonds, random moves and net spins, and from the lowest neutral shapes among 120 relaxations in a learned potential. The search had no starts from the learned potential PET-MAD. In 3,051 other cases its starts gave a neutral form over 0.1 eV (4% of a typical gap) below the other first starts' in 1.0%, and such a form of another defect in 2.4%. That test covered only neutral states. r²SCAN+rVV10 relaxed the lowest few at each charge in the main cell of 72 sites at Γ, and HSE06, which has no dispersion here, relaxed the lowest few of those, and each charge's shape at the next. r²SCAN+rVV10 also tried HSE06's lowest. rev-vdW-DF2 relaxed only r²SCAN+rVV10's lowest, or failing that HSE06's. Each of these three functionals has its own lattice, which is held. Forces were brought under 0.025 eV/Å. The charges from −2 to +2 were tried. The screened hybrid is a single point on HSE06's structure. It is r²SCAN with a share of exact exchange that follows the sheet's calculated screening, from 7% at short range to 100% at long range. Spin–orbit coupling is only in the values that name it, which are single points with any moment along the normal. Each listed charge's lowest state in the main cell was tested by our DFT code's search for lower electronic states. A charged cell is corrected to a lone defect by our own form of the dielectric-slab correction (after Komsa and others, Phys. Rev. X 4, 031044), with r²SCAN+rVV10's static polarisabilities and the far atoms' potentials. The large cell has 180 sites.", "lab_check_and_known_error": "This kind missed its lab check for levels, sites and ionisation energies, and passed it for the type of doping. The levels were measured by tunnelling in Mo and W dichalcogenides on substrates, while these sheets are free, and are themselves uncertain by 0.1 to 0.35 eV. With spin–orbit shifts added, HSE06's one-electron levels missed 21 measured depths by 0.30 eV on average (14% of the gap, against a mark of 10%), mostly by being shallower, and ordered 87% of clearly different pairs rightly. Its charge transition levels missed 12 by 0.29 eV (15%), the screened hybrid's by 0.27 (14%), and both ordered only 55% rightly. HSE06 had the measured type of doping in 24 of 26 cases, and the site, shape or spin in 10 of 14, some of them measured on thicker crystals, and two hosts' ionisation energies missed by 3% on average. Before doubtful measurements were set aside those were 25 of 29, 10 of 15 and, for three hosts, 6%. No formation energy was checked against a measurement. In r²SCAN+rVV10, and mostly in Mo and W dichalcogenides, a cell about twice as large moved formation energies and levels by 0.02 eV on average (under 1% of the mean energy or gap), though a shallow carrier's can move by 0.2. In that functional VASP repeated 49 formation energies to 0.02 eV on average (0.7% of their mean size), and 99 levels to under 0.01 eV (0.3% of the gap). In 59 cases from across this kind, a search with three times the starts found an HSE06 state that was over 0.1 eV lower (4% of a typical gap) at 10 of 195 charges, by up to 0.85 eV, though at none in a Mo or W dichalcogenide.", "definitions": "A defect counts as named while its guests stay near their sites and no other atom leaves its own by most of a bond. Other defects of the same atoms, such as swaps, weren't searched in full. Charge transition levels are thermodynamic, between the lowest shapes and spins found at each charge, and include the weakly screened energy of charging a sheet in vacuum. Of the band gaps, only the screened hybrid's and G₀W₀'s have that energy too, so a level just beyond another method's edge (a negative depth) can be inside a free sheet's gap. The screened hybrid's depths can be a few tenths of an eV too large, as its gap is mostly wider than G₀W₀'s and lacks spin–orbit coupling. A substrate or a dielectric would narrow the gap, and make donors and acceptors shallower. A carrier spreads over the cell if its mean weight on the outer half of the atoms is over 60% of that on all. A charge that is only such a carrier isn't counted, and a method that doesn't hold a charge has no value for its levels. A defect that is positive at mid-gap acts as a donor, and one that is negative as an acceptor, while a neutral one may still be a deep trap. There two charges are given where a level lies within 0.1 eV, and a neutral defect's spread carrier counts as given up. The screening length is 2π times the in-plane polarisability. One-electron levels are Kohn–Sham eigenvalues above that method's valence band, aligned by the far atoms with no charge correction. They're among the ten bands on either side of the last filled one, less those that spread over the cell. Without spin or spin–orbit coupling each holds two electrons. HSE06's solid reservoirs have r²SCAN+rVV10's cells, which are scaled to its own minimum unless they hold layers, chains or molecules. In a limit that is rich in one of the host's elements, the monolayer sets the other's, and no further compound is considered. A method in which the monolayer is unstable against its elements has no such limits. Heights count from the bent sheet, and nearest atoms are in Å from the defect's middle, with z along the normal. Moments are Hirshfeld's. A small v is a vacancy.", "notes": ["HSE06 suits metals poorly, so its formation energies that rest on metallic Pd are less sure, though the levels don't rest on that. In HSE06, r²SCAN+rVV10 and rev-vdW-DF2 that metal has a cohesion of about 3.0, 4.4 and 4.0 eV an atom.", "SH_Se(0) is counted, in r²SCAN+rVV10 and the runs that start from it, with another shape. There: One S lies 0.47 Å outwards and 0.34 Å sideways from a site of Se, with 1 H at 1.36 Å and 2 Pd at 2.34 and 2.36 Å. From it, that site's other neighbours are 1 Se at 3.40 Å. One H lies 0.30 Å outwards and 0.99 Å sideways from a site of Se, with 1 S at 1.36 Å. The sheet bends by 0.3 Å across the cell.", "At the charge +2, r²SCAN+rVV10 didn't hold a further hole at the defect.", "At the charge -2, r²SCAN+rVV10 didn't hold a further electron at the defect."], "host_values": {"lattice_constants_Å": {"HSE06": [5.681, 5.846], "r²SCAN+rVV10": [5.642, 5.846], "rev-vdW-DF2": [5.678, 5.882]}, "bonds_in_HSE06_Å": {"Se–Se": [2.37], "Pd–Se": [2.43, 2.44]}, "band_gap_eV": {"HSE06": 2.21, "screened hybrid": 2.8, "r²SCAN+rVV10": 1.61, "rev-vdW-DF2": 1.39, "r²SCAN+rVV10 with spin–orbit coupling": 1.6, "G₀W₀ from r²SCAN, on HSE06's structure": 2.54}, "valence_band_from_the_vacuum_eV": {"HSE06": -5.97, "screened hybrid": -6.3, "r²SCAN+rVV10": -5.61, "rev-vdW-DF2": -5.6, "r²SCAN+rVV10 with spin–orbit coupling": -5.61}, "static_screening_length_in_r²SCAN+rVV10_Å": 28.5, "formation_energy_eV_per_formula_unit": {"HSE06": -1.3, "r²SCAN+rVV10": -0.51, "rev-vdW-DF2": -0.38}}, "formation_energy_when_neutral_eV": {"caution": "Some of these results are doubtful; see the notes after them.", "from α-S, H₂ gas and solid Se (P3_121)": {"HSE06": 0.87, "r²SCAN+rVV10": 0.71, "rev-vdW-DF2": 0.7, "r²SCAN+rVV10 in the large cell": 0.7}, "on the two limits": "They are lower bounds, since a guest's own compounds with the host's elements may form first, which can raise them by several eV.", "Se-rich, with S from α-S and H from H₂ gas": {"HSE06": 0.87, "r²SCAN+rVV10": 0.71, "rev-vdW-DF2": 0.7}, "Pd-rich, with S from α-S and H from H₂ gas": {"HSE06": 0.22, "r²SCAN+rVV10": 0.45, "rev-vdW-DF2": 0.51}, "notes_on_the_results": {"caution": ["At the charge 0, r²SCAN+rVV10 has another shape or spin than HSE06, and rev-vdW-DF2 starts from that."]}}, "charge_with_the_Fermi_level_at_mid_gap": {"HSE06": "0", "screened hybrid": "0", "r²SCAN+rVV10": "0", "rev-vdW-DF2": "0"}, "charges_stable_within_the_gap": {"HSE06": [1, 0, -1], "screened hybrid": [1, 0, -1]}, "charge_transition_levels": [{"transition": "(+1/0)", "caution": "Some of these results are doubtful; see the notes after them.", "from_the_vacuum_eV": {"HSE06": -5.11, "screened hybrid": -5.21, "r²SCAN+rVV10": -5.2, "rev-vdW-DF2": -5.24, "r²SCAN+rVV10 with spin–orbit coupling": -5.2, "r²SCAN+rVV10 in the large cell": -5.21}, "above_the_valence_band_eV": {"HSE06": 0.86, "screened hybrid": 1.09, "r²SCAN+rVV10": 0.42, "rev-vdW-DF2": 0.36, "r²SCAN+rVV10 with spin–orbit coupling": 0.4, "r²SCAN+rVV10 in the large cell": 0.41}, "below_the_conduction_band_eV": {"HSE06": 1.35, "screened hybrid": 1.71, "r²SCAN+rVV10": 1.19, "rev-vdW-DF2": 1.03, "r²SCAN+rVV10 with spin–orbit coupling": 1.2, "r²SCAN+rVV10 in the large cell": 1.2}, "notes_on_the_results": {"caution": ["At the charge 0, r²SCAN+rVV10 has another shape or spin than HSE06, and rev-vdW-DF2 starts from that."]}}, {"transition": "(0/-1)", "caution": "Some of these results are doubtful; see the notes after them.", "from_the_vacuum_eV": {"HSE06": -4.53, "screened hybrid": -4.58, "r²SCAN+rVV10": -4.54, "rev-vdW-DF2": -4.66, "r²SCAN+rVV10 with spin–orbit coupling": -4.53, "r²SCAN+rVV10 in the large cell": -4.54}, "above_the_valence_band_eV": {"HSE06": 1.44, "screened hybrid": 1.72, "r²SCAN+rVV10": 1.07, "rev-vdW-DF2": 0.94, "r²SCAN+rVV10 with spin–orbit coupling": 1.07, "r²SCAN+rVV10 in the large cell": 1.07}, "below_the_conduction_band_eV": {"HSE06": 0.77, "screened hybrid": 1.09, "r²SCAN+rVV10": 0.54, "rev-vdW-DF2": 0.45, "r²SCAN+rVV10 with spin–orbit coupling": 0.53, "r²SCAN+rVV10 in the large cell": 0.54}, "notes_on_the_results": {"caution": ["At the charge 0, r²SCAN+rVV10 has another shape or spin than HSE06, and rev-vdW-DF2 starts from that."]}}], "agreement_of_the_methods": "HSE06, r²SCAN+rVV10 and rev-vdW-DF2 agree on the sign of the formation energy from the elements, and span 0.17 eV, or 20% of the largest. HSE06, screened hybrid, r²SCAN+rVV10 and rev-vdW-DF2 agree on its charge at mid-gap. From the vacuum, the 4 functionals' (+1/0) levels span 0.13 eV, or 6% of HSE06's gap. From the vacuum, the 4 functionals' (0/-1) levels span 0.13 eV, or 6% of HSE06's gap.", "states": [{"charge": 1, "method": "HSE06", "net_spin_μB": 0, "structure": "One S lies 0.47 Å inwards and 0.05 Å sideways from a site of Se, with 1 H at 1.35 Å, 1 Se at 2.26 Å and 2 Pd at 2.32 Å. One H lies 0.81 Å outwards and 0.38 Å sideways from a site of Se, with 1 S at 1.35 Å.", "Bader_charges_e": ["S -0.07", "H +0.06"], "one_electron_levels_in_the_gap_eV": {"HSE06": ["1.82: empty, 53% on Se, 39% on Pd, 6% on S", "2.02: empty, 52% on Se, 43% on Pd", "2.09: empty, 54% on Se, 41% on Pd"], "r²SCAN+rVV10 with spin–orbit coupling": ["1.21 (×2): empty", "1.42 (×2): empty", "1.49 (×2): empty", "1.56 (×2): empty"]}, "charge_correction_eV": 0.69, "nearest_atoms": ["S 0.17 -0.13 0.18", "H -0.17 0.13 1.45", "Se -1.18 1.35 -0.88", "Pd 2.35 0.60 -0.13", "Pd -0.51 -2.32 -0.18", "Se 1.72 -3.00 0.57", "Se 1.76 2.83 0.66", "Se 3.01 -1.64 -0.89", "Se -2.79 -1.68 -0.83", "Pd -3.34 0.58 -0.08", "Pd -0.47 3.51 -0.06"]}, {"charge": 0, "method": "HSE06", "net_spin_μB": 1, "structure": "One S lies 0.05 Å outwards and 0.16 Å sideways from a site of Se, with 1 H at 1.35 Å and 2 Pd at 2.33 Å. From it, that site's other neighbours are 1 Se at 2.87 Å. One H lies 1.35 Å outwards and 0.49 Å sideways from a site of Se, with 1 S at 1.35 Å. The sheet bends by 0.2 Å across the cell.", "largest_moments_μB": ["Se 0.68", "S 0.13", "Pd 0.06"], "Bader_charges_e": ["S -0.17", "H -0.00"], "one_electron_levels_in_the_gap_eV": {"HSE06": ["1.59: down, empty, 68% on Se, 18% on Pd, 9% on S, 5% on H"], "r²SCAN+rVV10 with spin–orbit coupling": ["0.64: empty"]}, "nearest_atoms": ["S -0.14 0.09 0.75", "H 0.14 -0.09 2.06", "Pd -0.81 -2.05 0.12", "Pd 1.95 0.84 0.03", "Se -1.64 1.70 -1.08", "Se 1.39 -2.77 0.84", "Se 1.24 3.09 0.63", "Se 2.59 -1.40 -0.68", "Se -3.02 -1.33 -0.71", "Pd -3.71 0.93 -0.11"], "next_states_found": [{"higher_by_eV": {"HSE06": 0.02}, "net_spin_μB": 1, "structure": "One S lies 0.46 Å outwards and 0.36 Å sideways from a site of Se, with 1 H at 1.35 Å and 2 Pd at 2.34 Å. From it, that site's other neighbours are 1 Se at 3.40 Å. One H lies 0.30 Å outwards and 0.97 Å sideways from a site of Se, with 1 S at 1.35 Å. The sheet bends by 0.3 Å across the cell."}]}, {"charge": -1, "method": "HSE06", "net_spin_μB": 0, "structure": "One S lies 0.35 Å outwards and 0.27 Å sideways from a site of Se, with 1 H at 1.39 Å and 2 Pd at 2.33 Å. From it, that site's other neighbours are 1 Se at 3.47 Å. One H lies 0.40 Å inwards and 0.85 Å sideways from a site of Se, with 1 S at 1.39 Å. The sheet bends by 0.3 Å across the cell.", "Bader_charges_e": ["S -0.35", "H +0.14"], "one_electron_levels_in_the_gap_eV": {"HSE06": ["0.09: filled, 67% on Se, 31% on Pd", "0.75: filled, 66% on Se, 18% on Pd, 9% on H, 8% on S"], "r²SCAN+rVV10 with spin–orbit coupling": ["0.07 (×4): filled", "0.68 (×2): filled"]}, "charge_correction_eV": 0.7, "nearest_atoms": ["S 0.41 -0.38 1.06", "H -0.41 0.38 0.23", "Se -1.35 1.35 -1.39", "Pd -0.32 -2.45 0.26", "Pd 2.39 0.39 0.09", "Pd -3.30 0.54 -0.18", "Se 1.60 2.64 0.57", "Se -2.46 -1.68 -0.69", "Pd -0.54 3.43 -0.37", "Se 1.87 -3.21 0.97", "Se 3.03 -1.84 -0.57"], "next_states_found": [{"higher_by_eV": {"HSE06": 0.09}, "net_spin_μB": 0, "structure": "One S lies 0.41 Å outwards and 0.24 Å sideways from a site of Se, with 1 H at 1.36 Å and 2 Pd at 2.37 Å. From it, that site's other neighbours are 1 Se at 3.26 Å. One H lies 1.42 Å outwards and 1.10 Å sideways from a site of Se, with 1 S at 1.36 Å. The sheet bends by 0.3 Å across the cell."}]}], "lowest_neutral_shapes_of_the_search": [{"method": "r²SCAN+rVV10, roughly, in the small cell", "above_the_lowest_eV": 0.0, "net_spin_μB": 1, "structure": "One S lies 0.48 Å outwards and 0.35 Å sideways from a site of Se, with 1 H at 1.36 Å and 2 Pd at 2.34 and 2.36 Å. From it, that site's other neighbours are 1 Se at 3.39 Å. One H lies 0.31 Å outwards and 0.99 Å sideways from a site of Se, with 1 S at 1.36 Å. The sheet bends by 0.3 Å across the cell."}, {"method": "r²SCAN+rVV10, roughly, in the small cell", "above_the_lowest_eV": 0.02, "net_spin_μB": 1, "structure": "One S lies 0.31 Å outwards and 0.20 Å sideways from a site of Se, with 1 H at 1.35 Å and 2 Pd at 2.37 Å. From it, that site's other neighbours are 1 Se at 3.07 Å. One H lies 1.44 Å outwards and 0.90 Å sideways from a site of Se, with 1 S at 1.35 Å. The sheet bends by 0.2 Å across the cell."}, {"method": "r²SCAN+rVV10, roughly, in the small cell", "above_the_lowest_eV": 0.66, "net_spin_μB": 1, "structure": "One S lies 0.29 Å outwards and 0.45 Å sideways from a site of Se, with 1 H at 1.49 Å, 1 Se at 2.27 Å and 1 Pd at 2.31 Å. From it, that site's other neighbours are 1 Pd at 3.17 Å. One H lies 0.13 Å outwards and 1.02 Å sideways from a site of Se, with 1 S at 1.49 Å and 1 Pd at 1.79 Å. The sheet bends by 0.2 Å across the cell."}], "run_times": ["r²SCAN+rVV10 single point in our DFT code (48 atoms): 26 s on 4 vCPUs (AMD EPYC).", "r²SCAN+rVV10 rough relaxations of the search, up to eight in turn, in our DFT code, 19 runs (49 atoms): 151 to 2,175 s each on 4 vCPUs (AMD EPYC 9755).", "relaxations with a learned potential, and not DFT (49 atoms): 9 s on one shared H100.", "r²SCAN+rVV10 single point in our DFT code, 5 runs (72 to 73 atoms): 35 to 177 s each on 16 vCPUs (AMD EPYC, AMD EPYC 9755).", "r²SCAN+rVV10 relaxation in our DFT code, 8 runs (73 atoms): 98 to 471 s each on 16 vCPUs (AMD EPYC 9755, Intel Xeon 6975P-C, Intel Xeon Platinum 8259CL).", "HSE06 single point in our DFT code (72 atoms): 16 s on one H100.", "HSE06 relaxation in our DFT code, 9 runs (73 atoms): 16 to 61 s each on one H100.", "HSE06 search for a lower electronic state in our DFT code, 5 runs (73 atoms): 36 to 64 s each on one H100.", "r²SCAN+rVV10 search for a lower electronic state in our DFT code, 5 runs (73 atoms): 360 to 471 s each on 16 vCPUs (AMD EPYC 9755, Intel Xeon 6975P-C).", "screened hybrid single point in our DFT code (72 atoms): 30 s on one H200.", "screened hybrid single point with a search for a lower electronic state in our DFT code, 3 runs (73 atoms): 46 to 100 s each on one H100.", "rev-vdW-DF2 single point in our DFT code (72 atoms): 33 s on 16 vCPUs (AMD EPYC).", "rev-vdW-DF2 relaxation with a search for a lower electronic state in our DFT code, 3 runs (73 atoms): 107 to 311 s each on 16 vCPUs (AMD EPYC 9755, Intel Xeon 6975P-C).", "r²SCAN+rVV10 spin–orbit single point in our DFT code (72 atoms): 17 s on one H100.", "r²SCAN+rVV10 spin–orbit single point with a search for a lower electronic state in our DFT code, 3 runs (73 atoms): 21 to 41 s each on one H100.", "r²SCAN+rVV10 single point in our DFT code (180 atoms): 13 s on one H200.", "r²SCAN+rVV10 relaxation in our DFT code, 3 runs (181 atoms): 23 to 38 s each on one H100."]}